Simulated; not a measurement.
{"material": "Ti₃Ga on AlGaN₂(000-1)", "family": "contacts to nitride semiconductors", "design": {"semiconductor": "AlGaN2", "face": "(000-1)", "contact": "Ti3Ga"}, "name": "Ti₃Ga on AlGaN₂(000-1)", "semiconductor": "AlGaN2", "semiconductor_face": "(000-1)", "contact": "Ti3Ga", "contact_structure": "relaxed from COD 1523233", "contact_space_group": "P6_3/mmc", "spin": "none, so any magnetic order is left out", "terminating_element": null, "segregated_element": null, "method": "Periodic cells of alternating semiconductor and contact, each with two interfaces and its own orientation of the contact, which takes the strain. The learned potential PET-MAD chose each cell's endings and arrangement. Our DFT code then relaxed all but the semiconductor's middle in r²SCAN (PAW, 480 eV). A barrier joins r²SCAN's Fermi level to the bulk's HSE06 band edges through the electrostatic potential in that middle, with spin–orbit coupling in the valence edge. It is the named face's, and the interface energy is the mean of that face's and the opposite one's. The interface energy is against the bulk semiconductor and the strained contact, whose strain energy is the learned potential's, at the chemical potentials given, which are in the middle of any range that is left free, and against the pure element for any added atoms. That with no reservoir has each cell at the potentials that favour it least, of those that the two crystals allow with the difference between the two mixed elements held as given. A relaxation has settled once its forces are under 0.12 eV/Å and the next step promises under 0.03 eV, or once they are under 0.35 eV/Å and two steps have gained under 0.03 eV.", "check_against_measurements": {"summary": "This method failed its comparison with measurements on such contacts. Against published electron barriers of 13 contacts on GaN and AlN, it was 1.16 eV off (root mean square), though studies of n-type and p-type layers differ by more than that among themselves. Within one study, the difference between two contacts was 1.00 eV off, which is worse than the 0.42 eV of predicting none. AlGaN₂, BN, most compounds and interface energies are unchecked. That comparison came before the search was made to favour stoichiometric faces, and a rerun of most of its cases was still worse than predicting none. The calculated gaps of GaN and AlN are 3.15 and 5.61 eV, against a measured 3.43 (Liu et al., MRS Proceedings) and 6.02 (Physical Review B 82, 075208, 2010). So these values are this method's, and aren't known to be a real contact's.", "properties": {}}, "notes": ["across this face the ordered alloy is a stack of pure planes, and each face is tried with only three of its four endings, so which parent compound's layer the contact meets, and a surplus of up to a plane, needn't be a preference", "on this polar face the barrier is rough, as the potential's slope in the semiconductor's middle is followed in a straight line to the face", "every interface is clean and at 0 K; the search lets the outer 3 to 4 Å of each crystal mix, which for a reactive metal can take up most or all of the contact, as that may be only 11 Å thick", "the search is short and can miss the lowest arrangement, and the barriers have no image lowering or band bending", "the k-mesh is shifted to leave out the zone's centre, so states at a band's very edge aren't sampled; a negative barrier means that the Fermi level lies in the band, and its size is rough", "VASP supplied the band edges' small steps from the k-mesh to the true extrema, and the spin–orbit shift", "the two mixed elements' chemical potentials differ as the energies of formation of AlN and GaN do, or as nearly as the contact allows", "in choosing the cells, any more or less N than a stoichiometric face has was priced at whichever end of the semiconductor's range of chemical potentials favours it least", "AlGaN₂ is an ordered crystal, which stands for the alloy with equal parts", "the search could add or remove outer atoms, so the element that meets the contact needn't be the one that usually ends this face"], "caution": "Some of these results are doubtful; see the notes after them.", "electron_barrier_eV": 1.19, "hole_barrier_eV": 2.99, "hse06_band_gap_eV": 4.18, "interface_energy_J_per_m2": -1.23, "interface_energy_with_no_reservoir_J_per_m2": -0.26, "values_are": "means over the cells", "cells_without_a_result": 0, "barrier_standard_error_eV": 0.19, "barrier_standard_error_is": "from the 0.27 eV by which such a contact's cells usually scatter", "chemical_potentials_against_the_elements_eV": {"Al": -2.6, "Ga": -0.65, "N": -0.65, "Ti": -0.26}, "cells": [{"contact_face": "(0001)", "contact_strains_percent": [-4.2, -4.2], "area_angstrom2": 25.7, "formula": "Al15Ga17N31Ti20", "electron_barrier_eV": 1.37, "hole_barrier_eV": 2.81, "interface_energy_J_per_m2": -1.75, "rough_electron_barrier_at_the_opposite_face_eV": 1.39, "k_mesh": [6, 6, 1], "largest_force_eV_per_angstrom": 0.139, "relaxation_settled": true, "thickest_mixed_layer_angstrom": 0.9, "contact_atoms": 25, "contact_atoms_over_3.6_angstrom_from_the_semiconductors": 13, "structure_from_the_learned_potential": {"lattice_angstrom": [[4.718, 2.724, 0.0], [-4.718, 2.724, 0.0], [1.707, -0.562, 39.945]], "species": ["Ti", "Ti", "Ti", "Ga", "Ti", "Ti", "Ti", "N", "N", "N", "Al", "Al", "Al", "N", "N", "N", "Ga", "Ga", "Ga", "N", "N", "N", "Al", "Al", "Al", "N", "N", "N", "Ga", "Ga", "Ga", "N", "N", "N", "Al", "Al", "Al", "N", "N", "N", "Ga", "Ga", "Ga", "N", "N", "N", "Al", "Al", "Al", "N", "N", "N", "Ga", "Ga", "Ga", "N", "N", "N", "Al", "Al", "Al", "N", "N", "N", "Ti", "Ti", "Ti", "N", "Ti", "Ga", "Ti", "Ga", "Ti", "Ti", "Ti", "Ti", "Ga", "Ti", "Ti", "Ga", "Ti", "Ti", "Ti"], "cartesian_positions_angstrom": [[-0.454, 1.505, -15.838], [-2.726, 2.936, -15.788], [-0.384, 4.213, -15.776], [1.943, 2.881, -15.614], [-1.558, 4.513, -13.208], [-3.163, 1.831, -13.206], [0.002, 1.82, -13.173], [1.585, 2.727, -12.409], [-1.577, 2.722, -12.37], [4.716, 2.717, -12.368], [1.576, 2.723, -10.466], [-1.571, 2.722, -10.452], [0.001, -0.002, -10.452], [1.574, 0.909, -9.904], [0.004, 3.627, -9.904], [-1.573, 0.905, -9.904], [1.574, 0.909, -7.923], [0.002, 3.63, -7.923], [-1.573, 0.906, -7.923], [-1.572, 2.723, -7.281], [0.001, -0.001, -7.281], [1.573, 2.723, -7.278], [-1.571, 2.723, -5.376], [0.002, -0.001, -5.376], [1.574, 2.723, -5.374], [-3.145, 3.63, -4.813], [-1.572, 0.907, -4.814], [0.0, 3.631, -4.813], [-3.145, 3.632, -2.846], [-1.573, 0.908, -2.846], [0.0, 3.632, -2.846], [-1.573, 2.724, -2.178], [0.0, 0.0, -2.178], [1.573, 2.724, -2.178], [-1.573, 2.724, -0.286], [0.0, 0.0, -0.286], [1.573, 2.724, -0.286], [-3.145, 3.632, 0.286], [-1.573, 0.908, 0.286], [0.0, 3.632, 0.286], [-3.145, 3.632, 2.252], [-1.573, 0.908, 2.252], [0.0, 3.632, 2.252], [-1.573, 2.724, 2.919], [0.0, 0.0, 2.919], [1.573, 2.724, 2.919], [-1.57, 2.723, 4.8], [-0.0, 0.0, 4.802], [1.575, 2.726, 4.802], [-3.144, 3.631, 5.387], [-1.572, 0.909, 5.4], [-0.0, 3.631, 5.397], [1.576, 0.908, 7.325], [-0.002, 3.633, 7.344], [-1.572, 0.912, 7.35], [1.57, 2.716, 8.026], [-4.708, 2.729, 8.027], [-1.58, 2.733, 8.04], [1.568, 2.703, 9.889], [0.02, 0.01, 9.891], [-1.58, 2.735, 9.914], [-1.571, 0.906, 10.44], [0.003, 3.633, 10.478], [1.574, 0.913, 10.581], [3.146, 3.361, 12.378], [0.187, 3.754, 12.438], [1.397, 0.976, 12.642], [-2.817, 1.874, 13.262], [-1.198, 2.33, 14.54], [3.772, 2.271, 14.712], [1.372, 3.401, 14.854], [0.502, 2.346, 17.144], [-1.829, 3.76, 17.004], [2.886, 3.704, 17.104], [0.517, 5.073, 17.049], [-1.031, 2.341, 19.458], [3.662, 2.339, 19.447], [1.29, 0.996, 19.425], [1.284, 3.676, 19.478], [0.52, 2.332, 21.806], [-1.826, 3.721, 21.836], [2.895, 3.674, 21.848], [0.488, 5.055, 21.831]]}, "structure_relaxed_in_r2scan": {"lattice_angstrom": [[4.718, 2.724, 0.0], [-4.718, 2.724, 0.0], [0.831, 0.469, 39.885]], "species": ["Ti", "Ti", "Ti", "Ga", "Ti", "Ti", "Ti", "N", "N", "N", "Al", "Al", "Al", "N", "N", "N", "Ga", "Ga", "Ga", "N", "N", "N", "Al", "Al", "Al", "N", "N", "N", "Ga", "Ga", "Ga", "N", "N", "N", "Al", "Al", "Al", "N", "N", "N", "Ga", "Ga", "Ga", "N", "N", "N", "Al", "Al", "Al", "N", "N", "N", "Ga", "Ga", "Ga", "N", "N", "N", "Al", "Al", "Al", "N", "N", "N", "Ti", "Ti", "Ti", "N", "Ti", "Ga", "Ti", "Ga", "Ti", "Ti", "Ti", "Ti", "Ga", "Ti", "Ti", "Ga", "Ti", "Ti", "Ti"], "cartesian_positions_angstrom": [[0.715, 0.526, -15.753], [-1.611, 1.905, -15.736], [0.674, 3.257, -15.7], [3.062, 1.9, -15.907], [-1.535, 4.512, -13.307], [-3.144, 1.787, -13.089], [0.028, 1.818, -13.131], [1.622, 2.684, -12.379], [-1.556, 2.732, -12.396], [4.705, 2.695, -12.392], [1.594, 2.702, -10.472], [-1.558, 2.718, -10.48], [0.004, -0.016, -10.478], [1.583, 0.889, -9.897], [0.016, 3.618, -9.9], [-1.56, 0.899, -9.897], [1.58, 0.898, -7.937], [0.008, 3.623, -7.938], [-1.564, 0.901, -7.937], [-1.565, 2.717, -7.273], [0.007, -0.008, -7.274], [1.58, 2.716, -7.276], [-1.568, 2.72, -5.381], [0.004, -0.005, -5.381], [1.577, 2.719, -5.382], [-3.142, 3.628, -4.806], [-1.569, 0.904, -4.806], [0.004, 3.628, -4.807], [-3.145, 3.632, -2.846], [-1.573, 0.908, -2.846], [0.0, 3.632, -2.846], [-1.573, 2.724, -2.178], [0.0, 0.0, -2.178], [1.573, 2.724, -2.178], [-1.573, 2.724, -0.286], [0.0, 0.0, -0.286], [1.573, 2.724, -0.286], [-3.145, 3.632, 0.286], [-1.573, 0.908, 0.286], [0.0, 3.632, 0.286], [-3.145, 3.632, 2.252], [-1.573, 0.908, 2.252], [0.0, 3.632, 2.252], [-1.573, 2.724, 2.919], [0.0, 0.0, 2.919], [1.573, 2.724, 2.919], [-1.571, 2.723, 4.811], [-0.002, -0.002, 4.813], [1.575, 2.725, 4.814], [-3.145, 3.63, 5.377], [-1.571, 0.91, 5.392], [0.0, 3.63, 5.388], [1.578, 0.903, 7.332], [-0.004, 3.629, 7.352], [-1.571, 0.912, 7.359], [1.571, 2.713, 7.998], [-4.707, 2.725, 8.003], [-1.579, 2.729, 8.022], [1.568, 2.694, 9.885], [0.023, 0.001, 9.894], [-1.579, 2.729, 9.93], [-1.573, 0.897, 10.409], [0.008, 3.626, 10.439], [1.571, 0.908, 10.54], [3.172, 3.313, 12.346], [0.307, 3.767, 12.396], [1.333, 1.002, 12.583], [-2.76, 1.936, 13.206], [-1.159, 2.468, 14.386], [3.992, 2.44, 14.684], [1.494, 3.371, 14.804], [0.701, 2.428, 17.126], [-1.597, 3.878, 16.952], [3.078, 3.782, 17.072], [0.758, 5.134, 16.998], [-0.823, 2.42, 19.399], [3.874, 2.414, 19.381], [1.502, 1.069, 19.338], [1.489, 3.742, 19.446], [0.739, 2.383, 21.774], [-1.605, 3.761, 21.744], [3.1, 3.737, 21.804], [0.706, 5.121, 21.747]]}}, {"contact_face": "(10-10)", "contact_strains_percent": [2.1, -4.2], "area_angstrom2": 51.4, "formula": "Al23Ga36N54Ti39", "electron_barrier_eV": 1.01, "hole_barrier_eV": 3.18, "interface_energy_J_per_m2": -0.71, "rough_electron_barrier_at_the_opposite_face_eV": 1.75, "k_mesh": [6, 4, 1], "largest_force_eV_per_angstrom": 0.109, "relaxation_settled": true, "thickest_mixed_layer_angstrom": 1.4, "contact_atoms": 51, "contact_atoms_over_3.6_angstrom_from_the_semiconductors": 31, "structure_from_the_learned_potential": {"lattice_angstrom": [[4.718, 2.724, 0.0], [-4.718, 8.172, 0.0], [-1.204, -1.595, 37.698]], "species": ["Ga", "Ga", "Ti", "Ti", "Ti", "Ti", "N", "N", "Ti", "Ti", "Ti", "Ti", "N", "N", "N", "N", "Ti", "Ga", "Ga", "Ga", "N", "N", "N", "N", "N", "N", "Ga", "Ga", "Ga", "Al", "Al", "Al", "Al", "Al", "Al", "N", "N", "N", "N", "N", "N", "Ga", "Ga", "Ga", "Ga", "Ga", "Ga", "N", "N", "N", "N", "N", "N", "Al", "Al", "Al", "Al", "Al", "Al", "N", "N", "N", "N", "N", "N", "Ga", "Ga", "Ga", "Ga", "Ga", "Ga", "N", "N", "N", "N", "N", "N", "Al", "Al", "Al", "Al", "Al", "Al", "N", "N", "N", "N", "N", "N", "Ga", "Ga", "Ga", "Ga", "Ga", "Ga", "N", "N", "N", "N", "N", "N", "Al", "Al", "Al", "Al", "Al", "Ti", "N", "N", "N", "N", "N", "N", "Ti", "Ti", "Ti", "Ti", "Ti", "Ga", "Ga", "Ti", "Ti", "Ga", "Ga", "Ti", "Ti", "Ti", "Ti", "Ti", "Ti", "Ti", "Ti", "Ga", "Ga", "Ti", "Ti", "Ti", "Ti", "Ga", "Ga", "Ti", "Ti", "Ti", "Ti", "Ti", "Ti", "Ti", "Ti", "Ga", "Ga", "Ti", "Ti"], "cartesian_positions_angstrom": [[1.183, 1.528, -13.063], [-1.23, 5.698, -13.062], [3.637, 2.831, -13.073], [1.122, 7.181, -13.069], [1.035, 4.226, -12.186], [-3.253, 7.196, -10.875], [1.525, 6.135, -11.401], [2.936, 3.702, -11.404], [-1.67, 10.004, -10.568], [-0.034, 7.171, -10.564], [-1.652, 4.497, -10.716], [-0.07, 1.768, -10.72], [0.092, 3.683, -10.161], [-0.039, 9.056, -9.919], [-3.238, 8.981, -9.925], [-1.7, 6.319, -9.923], [1.802, 4.668, -10.011], [-3.154, 9.057, -7.936], [-1.595, 6.36, -7.934], [-0.0, 9.079, -7.918], [3.134, 5.441, -7.29], [1.575, 2.719, -7.305], [-0.002, 5.452, -7.306], [-1.574, 8.171, -7.291], [-4.7, 8.152, -7.253], [-3.153, 5.472, -7.253], [-0.015, 3.623, -7.848], [1.57, 6.436, -8.018], [3.212, 3.586, -8.017], [1.573, 8.174, -5.359], [-1.572, 8.173, -5.376], [3.136, 5.442, -5.373], [0.004, 5.452, -5.378], [0.002, -0.002, -5.36], [1.579, 2.724, -5.378], [-0.002, 9.078, -4.811], [-3.144, 9.083, -4.82], [1.571, 6.353, -4.819], [-1.568, 6.356, -4.821], [3.144, 3.631, -4.818], [-0.002, 3.63, -4.835], [0.0, 9.08, -2.846], [-3.145, 9.08, -2.846], [1.573, 6.356, -2.846], [-1.573, 6.356, -2.846], [3.145, 3.632, -2.846], [0.0, 3.632, -2.846], [1.573, 8.172, -2.178], [-1.573, 8.172, -2.178], [3.145, 5.448, -2.178], [0.0, 5.448, -2.178], [0.0, 0.0, -2.178], [1.573, 2.724, -2.178], [1.573, 8.172, -0.286], [-1.573, 8.172, -0.286], [3.145, 5.448, -0.286], [0.0, 5.448, -0.286], [0.0, 0.0, -0.286], [1.573, 2.724, -0.286], [0.0, 9.08, 0.286], [-3.145, 9.08, 0.286], [1.573, 6.356, 0.286], [-1.573, 6.356, 0.286], [3.145, 3.632, 0.286], [0.0, 3.632, 0.286], [0.0, 9.08, 2.252], [-3.145, 9.08, 2.252], [1.573, 6.356, 2.252], [-1.573, 6.356, 2.252], [3.145, 3.632, 2.252], [0.0, 3.632, 2.252], [1.573, 8.172, 2.919], [-1.573, 8.172, 2.919], [3.145, 5.448, 2.919], [0.0, 5.448, 2.919], [0.0, 0.0, 2.919], [1.573, 2.724, 2.919], [1.571, 8.175, 4.792], [-1.576, 8.177, 4.798], [3.147, 5.445, 4.792], [0.001, 5.448, 4.798], [0.006, 0.003, 4.806], [1.576, 2.718, 4.798], [-0.006, 9.084, 5.405], [-3.142, 9.082, 5.437], [1.579, 6.36, 5.379], [-1.58, 6.363, 5.38], [3.147, 3.625, 5.406], [0.003, 3.621, 5.38], [1.583, 6.364, 7.313], [-0.002, 3.611, 7.311], [-1.593, 6.367, 7.312], [3.136, 3.629, 7.342], [-0.008, 9.074, 7.342], [1.603, 0.927, 7.395], [-0.007, 5.446, 7.914], [1.556, 8.182, 8.019], [3.145, 5.431, 8.019], [0.004, 0.004, 8.087], [-1.551, 8.157, 8.08], [1.57, 2.753, 8.08], [-0.034, 5.429, 9.734], [1.547, 8.17, 9.89], [3.13, 5.429, 9.888], [-1.505, 8.054, 9.966], [1.503, 2.845, 9.966], [-4.607, 8.236, 10.051], [1.532, 6.333, 10.373], [-1.57, 6.227, 10.494], [-0.111, 3.7, 10.496], [1.76, 1.019, 10.521], [0.026, 9.074, 10.697], [3.155, 3.659, 10.697], [2.991, 1.727, 11.98], [-1.317, 4.686, 12.078], [1.162, 6.117, 12.287], [0.844, 8.98, 12.795], [3.479, 4.41, 12.788], [1.003, 3.381, 13.209], [-1.289, 7.348, 13.207], [-2.667, 9.356, 14.431], [-0.194, 5.338, 14.602], [-0.295, 10.729, 14.639], [2.198, 6.714, 14.669], [-2.592, 6.693, 15.52], [-0.22, 2.585, 15.52], [-0.194, 8.077, 15.561], [2.173, 3.971, 15.569], [0.984, 6.025, 17.143], [-1.416, 10.079, 17.134], [-1.399, 4.64, 17.128], [-3.766, 8.729, 17.085], [0.967, 8.746, 18.014], [3.33, 4.639, 18.021], [-1.397, 7.372, 18.144], [0.962, 3.286, 18.157], [2.15, 6.691, 19.543], [-0.212, 10.781, 19.537], [-0.214, 5.331, 19.691], [-2.576, 9.411, 19.684], [-0.194, 8.069, 20.527], [2.138, 3.96, 20.584], [-2.595, 6.677, 20.599], [-0.246, 2.589, 20.589], [-1.322, 4.682, 22.21], [-3.689, 8.779, 22.205], [1.045, 6.078, 22.129], [-1.294, 10.129, 22.13], [-1.328, 7.411, 22.929], [0.978, 3.292, 22.996], [1.01, 8.758, 23.398], [3.306, 4.639, 23.284]]}, "structure_relaxed_in_r2scan": {"lattice_angstrom": [[4.718, 2.724, 0.0], [-4.718, 8.172, 0.0], [-1.294, -1.651, 37.674]], "species": ["Ga", "Ga", "Ti", "Ti", "Ti", "Ti", "N", "N", "Ti", "Ti", "Ti", "Ti", "N", "N", "N", "N", "Ti", "Ga", "Ga", "Ga", "N", "N", "N", "N", "N", "N", "Ga", "Ga", "Ga", "Al", "Al", "Al", "Al", "Al", "Al", "N", "N", "N", "N", "N", "N", "Ga", "Ga", "Ga", "Ga", "Ga", "Ga", "N", "N", "N", "N", "N", "N", "Al", "Al", "Al", "Al", "Al", "Al", "N", "N", "N", "N", "N", "N", "Ga", "Ga", "Ga", "Ga", "Ga", "Ga", "N", "N", "N", "N", "N", "N", "Al", "Al", "Al", "Al", "Al", "Al", "N", "N", "N", "N", "N", "N", "Ga", "Ga", "Ga", "Ga", "Ga", "Ga", "N", "N", "N", "N", "N", "N", "Al", "Al", "Al", "Al", "Al", "Ti", "N", "N", "N", "N", "N", "N", "Ti", "Ti", "Ti", "Ti", "Ti", "Ga", "Ga", "Ti", "Ti", "Ga", "Ga", "Ti", "Ti", "Ti", "Ti", "Ti", "Ti", "Ti", "Ti", "Ga", "Ga", "Ti", "Ti", "Ti", "Ti", "Ga", "Ga", "Ti", "Ti", "Ti", "Ti", "Ti", "Ti", "Ti", "Ti", "Ga", "Ga", "Ti", "Ti"], "cartesian_positions_angstrom": [[1.166, 1.608, -13.058], [-1.174, 5.656, -13.053], [3.651, 2.907, -13.113], [1.189, 7.161, -13.104], [1.086, 4.259, -12.246], [-3.259, 7.194, -10.79], [1.506, 6.134, -11.426], [2.922, 3.679, -11.427], [-1.75, 9.873, -10.757], [-0.181, 7.164, -10.748], [-1.658, 4.462, -10.716], [-0.108, 1.779, -10.716], [0.094, 3.685, -10.189], [-0.079, 9.034, -9.998], [-3.29, 8.982, -9.909], [-1.73, 6.276, -9.907], [1.816, 4.677, -10.036], [-3.162, 9.064, -7.938], [-1.595, 6.349, -7.936], [-0.009, 9.074, -7.972], [3.157, 5.456, -7.229], [1.579, 2.721, -7.304], [0.0, 5.454, -7.303], [-1.574, 8.171, -7.299], [-4.709, 8.142, -7.261], [-3.168, 5.47, -7.26], [-0.018, 3.622, -7.895], [1.605, 6.42, -8.039], [3.219, 3.629, -8.038], [1.567, 8.172, -5.38], [-1.572, 8.173, -5.393], [3.146, 5.449, -5.362], [0.006, 5.451, -5.394], [-0.003, -0.006, -5.38], [1.58, 2.727, -5.394], [-0.005, 9.077, -4.798], [-3.144, 9.081, -4.812], [1.569, 6.358, -4.799], [-1.571, 6.357, -4.812], [3.146, 3.629, -4.8], [0.01, 3.637, -4.805], [0.0, 9.08, -2.846], [-3.145, 9.08, -2.846], [1.573, 6.356, -2.846], [-1.573, 6.356, -2.846], [3.145, 3.632, -2.846], [0.0, 3.632, -2.846], [1.573, 8.172, -2.178], [-1.573, 8.172, -2.178], [3.145, 5.448, -2.178], [0.0, 5.448, -2.178], [0.0, 0.0, -2.178], [1.573, 2.724, -2.178], [1.573, 8.172, -0.286], [-1.573, 8.172, -0.286], [3.145, 5.448, -0.286], [0.0, 5.448, -0.286], [0.0, 0.0, -0.286], [1.573, 2.724, -0.286], [0.0, 9.08, 0.286], [-3.145, 9.08, 0.286], [1.573, 6.356, 0.286], [-1.573, 6.356, 0.286], [3.145, 3.632, 0.286], [0.0, 3.632, 0.286], [0.0, 9.08, 2.252], [-3.145, 9.08, 2.252], [1.573, 6.356, 2.252], [-1.573, 6.356, 2.252], [3.145, 3.632, 2.252], [0.0, 3.632, 2.252], [1.573, 8.172, 2.919], [-1.573, 8.172, 2.919], [3.145, 5.448, 2.919], [0.0, 5.448, 2.919], [0.0, 0.0, 2.919], [1.573, 2.724, 2.919], [1.57, 8.177, 4.802], [-1.578, 8.179, 4.811], [3.148, 5.443, 4.802], [0.0, 5.448, 4.813], [0.006, 0.003, 4.817], [1.577, 2.716, 4.811], [-0.005, 9.086, 5.395], [-3.144, 9.081, 5.431], [1.583, 6.362, 5.365], [-1.582, 6.365, 5.368], [3.149, 3.624, 5.395], [0.004, 3.62, 5.368], [1.589, 6.366, 7.316], [0.0, 3.604, 7.317], [-1.597, 6.37, 7.318], [3.146, 3.623, 7.354], [-0.007, 9.085, 7.354], [1.596, 0.922, 7.419], [-0.005, 5.445, 7.861], [1.555, 8.182, 7.998], [3.145, 5.428, 7.998], [0.004, 0.002, 8.085], [-1.546, 8.159, 8.058], [1.575, 2.754, 8.058], [-0.035, 5.427, 9.698], [1.554, 8.156, 9.903], [3.122, 5.44, 9.902], [-1.499, 8.054, 9.968], [1.508, 2.846, 9.968], [-4.605, 8.237, 10.099], [1.51, 6.32, 10.316], [-1.555, 6.224, 10.418], [-0.106, 3.712, 10.42], [1.761, 1.017, 10.484], [0.041, 9.068, 10.688], [3.157, 3.673, 10.686], [3.019, 1.741, 11.967], [-1.298, 4.701, 12.083], [1.149, 6.113, 12.244], [0.837, 8.888, 12.783], [3.397, 4.451, 12.778], [0.974, 3.328, 13.172], [-1.359, 7.35, 13.172], [-2.72, 9.329, 14.35], [-0.178, 5.35, 14.579], [-0.335, 10.707, 14.54], [2.194, 6.721, 14.658], [-2.589, 6.676, 15.51], [-0.234, 2.598, 15.488], [-0.205, 8.063, 15.535], [2.156, 3.972, 15.546], [0.99, 6.033, 17.122], [-1.415, 10.073, 17.104], [-1.392, 4.638, 17.102], [-3.764, 8.732, 17.051], [0.966, 8.746, 17.983], [3.335, 4.639, 17.976], [-1.398, 7.365, 18.13], [0.976, 3.294, 18.117], [2.155, 6.694, 19.509], [-0.203, 10.784, 19.487], [-0.215, 5.341, 19.675], [-2.567, 9.405, 19.655], [-0.19, 8.075, 20.495], [2.146, 3.959, 20.518], [-2.597, 6.678, 20.583], [-0.224, 2.599, 20.506], [-1.36, 4.67, 22.163], [-3.714, 8.753, 22.152], [1.012, 6.077, 22.129], [-1.309, 10.1, 22.126], [-1.319, 7.415, 22.943], [0.958, 3.28, 22.945], [1.045, 8.782, 23.585], [3.28, 4.621, 23.157]]}}], "notes_on_the_results": {"notes": ["in cell 2 one or more of the contact's atoms have at least four N neighbours, as in their nitride, which the mixed layer's thickness can miss; the barrier is that of this reacted interface", "a negative interface energy may mean that the two crystals gain by reacting, or may come from where a free chemical potential was put in its range. The barrier is that of the arrangements found, and another search could give a different one", "the search could add or remove atoms at the chemical potentials given, as if from a reservoir, and the interface energy includes what that gained; had the two crystals been their only source, with pure elements left over or the alloy's proportions shifted, the same cells would give −0.26 J/m², or less if those elements reacted in turn"]}, "run_times": ["structure search with the learned potential PET-MAD, 2 runs (83 to 152 atoms): 479 to 813 s each on 16 vCPUs (AMD EPYC).", "r²SCAN relaxation in our DFT code, 2 runs (83 to 152 atoms): 334 to 438 s each on 16 vCPUs (AMD EPYC, Intel Xeon).", "r²SCAN single point in our DFT code (83 atoms): 228 s on 16 vCPUs (AMD EPYC).", "r²SCAN single point in our DFT code (152 atoms): 203 s on 16 vCPUs (Intel Xeon)."]}